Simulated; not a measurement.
{"formula": "Ga4SnSe7", "space_group": "Pc", "property": "the gap and the moments in a hybrid functional", "method": {"name": "a hybrid functional, starting from the crystal as relaxed in r²SCAN+rVV10", "program": "dft", "settings": {"hybrid": "B3LYP"}, "run_in": "B3LYP", "as_run": ["The DFT code calculated the crystal as relaxed in r²SCAN+rVV10, with no atom moved, in B3LYP, which has 20% exact exchange at every range, with parameters fitted to molecules."], "in_general": "Bands and any moments are made self-consistent in the hybrid from the ground state's magnetic order, with atoms held and without spin–orbit coupling. The less a crystal screens, the more exact exchange it needs. In our tests against 125 nonmagnetic solids' measured gaps, HSE06 was mostly nearer where PBE0 gave under 5 eV, which averaged 0.5 too wide. PBE0 was nearer above. Beyond 6.5 eV both fell short. The DFT code gives the levels and the moments, and our own scripts find the band edges among them."}, "notes": ["The DFT code calculated the crystal as relaxed in r²SCAN+rVV10, with no atom moved, in B3LYP, which has 20% exact exchange at every range, with parameters fitted to molecules."], "values": {"band_gap_by_B3LYP_in_eV": 2.93}, "structure": {"cell": {"a": 7.592, "b": 6.676, "c": 13.044, "beta": 106.78}, "sites": [["Ga", "2a", 0, 0.0614, 0], ["Ga", "2a", 0.2489, 0.4238, 0.5076], ["Ga", "2a", 0.3726, 0.2476, 0.2429], ["Ga", "2a", 0.5031, 0.073, 0.0028], ["Sn", "2a", 0.847, 0.3685, 0.1936], ["Se", "2a", 0.0909, 0.0583, 0.194], ["Se", "2a", 0.2115, 0.2444, 0.9232], ["Se", "2a", 0.3727, 0.413, 0.695], ["Se", "2a", 0.487, 0.2683, 0.4393], ["Se", "2a", 0.6096, 0.0537, 0.1965], ["Se", "2a", 0.7293, 0.2676, 0.9535], ["Se", "2a", 0.9539, 0.2745, 0.4344]], "relaxed_in": "r²SCAN+rVV10", "starting_structure": "a measured one from the Crystallography Open Database"}, "notes_on_the_results": {"notes": ["Band gap (B3LYP): 2.93 eV, indirect, from the zone-boundary point k = (0.5, 0, 0) to Γ. The least direct gap is 3.00 eV, at Γ. r²SCAN+rVV10's own gap is 2.14 eV, and its least direct gap is 2.21 eV. Here k is in the reciprocal axes of the conventional cell."]}, "run_times": {"this_calculation": ["B3LYP single point with band energies (24 atoms, 18 k-points, bands at 8 k-points): 94 s on 32 vCPUs (AMD EPYC)."]}}